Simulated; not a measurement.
{"formula": "Bi3InTe6", "space_group": "Cmc2_1", "property": "orbital make-up of the electronic states", "method": {"name": "r²SCAN+rVV10, with Löwdin's projections of the states", "program": "our DFT code", "known_error": "In our tests on 61 crystals, our DFT code and VASP agreed within 0.05 eV on a centre and 1 point on a share nine times in ten, but another choice of orbitals often changes a share by 10 to 60% of itself, and typically moves a centre by 0.1 eV, or by 0.3 for an early metal's d and 0.7 for a metal's p."}, "notes": ["Our DFT code projects the states on free atoms' orbitals, made orthogonal by Löwdin's method, and our own script averages over energy, so counts and shares are approximate.", "A shell's centre is the mean energy of the middle 80% of its filled states, over all its element's atoms, and its marks are the means around their 10% and 90% points. Its count includes its share of the bonds, so a formally empty shell has one too.", "Energies are from the valence-band top, and states are counted down to −17 eV. A shell may have gaps between its marks, so its centre is a mean and needn't be a level. Weight in a distant band can pull a mark far out, and the centre too.", "The shares of the highest filled and the lowest empty state are means over any states that are degenerate with them. Those within 0.3 eV can differ, since a flatter band nearby can outweigh that state.", "The rest of the states lies in shells that aren't named, such as most elements' outer s, or in no orbital, as between the atoms.", "These states are calculated without spin–orbit coupling, which would split Bi 6p, In 5p and Te 5p, and could mix or swap the make-up of the band edges.", "The remaining notes are on the crystal's structure and ground state.", "The ground state's band edges weren't searched for again with spin–orbit coupling, so its gap with that may be too wide. The ground state's two gaps alone don't show whether spin–orbit coupling has inverted the bands.", "Without spin–orbit coupling, the gap in r²SCAN+rVV10 of a compound of Pb, Bi or Po can be far wider than the real one, as it is in PbTe and Bi₂Te₃.", "With spin–orbit coupling a gap in r²SCAN+rVV10 is usually too narrow, unless the bands are inverted, so it needn't be nearer the real one than the gap without."], "structure": {"cell": {"a": 12.346, "b": 15.426, "c": 7.385}, "sites": [["Bi", "4a", 0, 0.0856, 0], ["Bi", "8b", 0.1822, 0.392, 0.1138], ["In", "4a", 0, 0.3046, 0.665], ["Te", "4a", 0, 0.2741, 0.2973], ["Te", "4a", 0, 0.4648, 0.8462], ["Te", "8b", 0.168, 0.0369, 0.3038], ["Te", "8b", 0.1715, 0.2255, 0.8574]], "relaxed_in": "r²SCAN+rVV10", "starting_structure": "a calculated one from the Alexandria database"}, "values": {"filled_shells": {"Bi 6s": {"electrons_per_atom": 2.0, "centre_eV": -10.78, "lower_mark_eV": -12.6, "upper_mark_eV": -4.9}, "Bi 6p": {"electrons_per_atom": 2.5, "centre_eV": null, "lower_mark_eV": null, "upper_mark_eV": -1.5}, "In 5s": {"electrons_per_atom": 1.1, "centre_eV": -6.05, "lower_mark_eV": -11.2, "upper_mark_eV": -3.6}, "In 5p": {"electrons_per_atom": 1.8, "centre_eV": null, "lower_mark_eV": null, "upper_mark_eV": -1.3}, "Te 5s": {"electrons_per_atom": 1.8, "centre_eV": -10.62, "lower_mark_eV": -12.3, "upper_mark_eV": -7.3}, "Te 5p": {"electrons_per_atom": 4.4, "centre_eV": -2.1, "lower_mark_eV": -4.7, "upper_mark_eV": -0.5}}, "shares_within_0.3_eV_of_the_valence_band_top_percent": {"Te 5p": 91, "Bi 6p": 3, "Bi 6s": 3, "In 5p": 1, "the rest": 2}, "shares_within_0.3_eV_of_the_conduction_band_bottom_percent": {"Bi 6p": 58, "Te 5p": 23, "Te 5s": 9, "In 5s": 3, "In 5p": 2, "the rest": 4}, "shares_of_the_highest_filled_state_percent": {"Te 5p": 95, "Bi 6p": 2, "Bi 6s": 2, "the rest": 1}, "shares_of_the_lowest_empty_state_percent": {"Bi 6p": 68, "Te 5s": 14, "Te 5p": 11, "In 5s": 2, "In 5p": 1, "the rest": 3}}, "ground_state": {"method": "r²SCAN+rVV10", "program": "our DFT code", "energy_above_hull_meV_per_atom": 111, "magnetic_order": "none"}, "notes_on_the_results": {"notes": ["Part of Bi 6p lies far down, among the s bands, which pull its lower mark down to −8.7 eV, and can pull its centre too, which comes out at −3.45 eV, so neither is given as a value.", "Part of In 5p lies far down, among the s bands, which pull its lower mark down to −11.5 eV, and can pull its centre too, which comes out at −4.57 eV, so neither is given as a value."]}, "run_times": {"this_property": ["Our DFT code, r²SCAN+rVV10 single point with density of states (20 atoms, 36 k-points, 288-point k-mesh for the density of states): 2.3 min on 16 vCPUs (AMD EPYC)."]}}